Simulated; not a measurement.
{"formula": "LuMnO3", "space_group": "P6_3cm", "property": "relaxed structure and ground state", "method": {"name": "BLYP", "program": "dft", "in_general": "The crystal is relaxed with density functional theory in a plane-wave PAW code, using BLYP, a GGA functional, with spin. DFT starts from a learned potential's guess (PET-MAD or PET-OMat) where that lies near the starting structure, and from the starting structure too where the guess goes far. A few collinear magnetic orders are tried wherever a moment survives, and the relaxation keeps the starting symmetry unless such an order lowers it. All this is at 0 K, for perfectly ordered crystals, without zero-point energy, spin–orbit coupling, a Hubbard U or long-range dispersion forces."}, "values": {"volume_Å3_per_atom": 12.48, "density_g_per_cm3": 7.39, "formation_energy_eV_per_atom": -2.793, "band_gap_eV": 0.67, "least_direct_gap_eV": 0.69, "magnetic_order": "antiferromagnetic", "net_spin_moment_μB_per_formula_unit": 0.0, "largest_atomic_spin_moment_μB": 3.06}, "structure": {"cell": {"a": 6.117, "c": 11.559}, "sites": [["Lu", "2a", 0, 0, 0], ["Lu", "4b", "1/3", "2/3", 0.0462], ["Mn", "6c", 0.3339, 0, 0.2764], ["O", "2a", 0, 0, 0.3014], ["O", "4b", "1/3", "2/3", 0.2555], ["O", "6c", 0.3055, 0, 0.1122], ["O", "6c", 0.361, 0, 0.4398]], "relaxed_in": "BLYP", "starting_structure": "a measured one from the Crystallography Open Database", "before_relaxation": {"space_group": "P6_3cm", "cell": {"a": 6.038, "c": 11.361}, "sites": [["Lu", "2a", 0, 0, 0], ["Lu", "4b", "1/3", "2/3", 0.0436], ["Mn", "6c", 0.3355, 0, 0.2747], ["O", "2a", 0, 0, 0.3024], ["O", "4b", "1/3", "2/3", 0.2549], ["O", "6c", 0.307, 0, 0.1097], ["O", "6c", 0.3614, 0, 0.4377]]}}, "measured": ["Measured at 293 K: a = 6.038 Å and c = 11.361 Å (Acta Crystallographica E, 2001; COD 2200582). The relaxed volume is 4.4% larger. In the measured cell, the relaxed fractional coordinates put every atom within 0.03 Å of its measured place."], "notes_on_the_results": {"notes": ["Relaxed LuMnO₃: space group P6_3cm, 30 atoms in the primitive cell, 12.48 Å³ per atom, 7.39 g/cm³", "Neighbours: Lu1 and Lu2 have 7 O at 2.26 to 2.42 Å. Mn has 5 O at 1.90 to 2.06 Å [MnO₅ trigonal bipyramid]. O1 and O2 have 3 Mn at 2.05 to 2.06 Å and 1 Lu at 2.30 to 2.42 Å. O3 and O4 have 1 Mn at 1.90 to 1.91 Å and 3 Lu at 2.26 to 2.32 Å. The shortest Lu–Mn distance is 3.29 Å, Mn–Mn 3.53 Å and Lu–Lu 3.53 Å.", "Formation energy: −2.793 eV per atom, from hcp Lu (space group P6_3/mmc), α-Mn (space group I-43m, taken as ferrimagnetic, unlike the real metal) and O₂ molecules.", "Magnetism: undecided, since the lowest states are too close to rank with confidence. One has a net moment of 1.3 μB per formula unit, and the results here are for another, which is antiferromagnetic, with no net moment. Spins are opposed in 2/3 of the Mn–Mn pairs at 3.53 Å. The moments within atomic spheres, whose radii are about 0.4 of each atom's shortest bond and so grow with it, are Mn ±3.06 and ±2.95; O1 ±0.03; O2 ±0.03; O4 ±0.04 μB.", "This is the lowest state found from 13 collinear starts. On the structure relaxed from parallel spins, rougher runs with fewer k-points give the states these energies in meV per Mn, by the share of Mn–Mn pairs that are opposed: this order (2/3 at 3.56 Å, 5/9 at 6.12 Å and none at 6.16 Å), −78; 2/3 at 3.56 Å, 4/9 at 6.12 Å and none at 6.16 Å, −78; 2/3 at 3.56 Å, 2/3 at 6.12 Å and 2/3 at 6.16 Å, −74; 4/9 at 3.56 Å, 2/9 at 6.12 Å and 2/3 at 6.16 Å, −51; parallel, 0. With each relaxed and with the full k-points, this state lies 84 meV per Mn below parallel spins. The list leaves out further states, from −51 up. In the list, the state at 0 is a metal.", "Band gap (BLYP): 0.67 eV, indirect, from L to Γ. The least direct gap is 0.69 eV, at Γ."]}, "run_times": {"this_calculation": ["BLYP single point, 5 runs (30 atoms, spin-polarised): from 25 s (32 k-points) to 49 s (100 k-points, light settings) on 4 vCPUs (AMD EPYC), summing to 3.3 min.", "BLYP single point, 16 runs (spin-polarised): from 19 s (30 atoms, 75 k-points, light settings) to 2.2 min (60 atoms, 54 k-points, light settings) on 16 vCPUs, summing to 14 min.", "BLYP relaxation, 4 runs (spin-polarised): from 58 s (30 atoms, 144 k-points, 7 steps) to 1.8 min (30 atoms, 75 k-points, 6 steps) on 16 vCPUs (AMD EPYC), summing to 5.1 min.", "BLYP single point with band energies, 2 runs (30 atoms, 144 k-points, spin-polarised): 2.5 min (bands at 51 k-points) and 4.3 min (bands at 208 k-points) on 16 vCPUs.", "Together these used 7.0 vCPU-hours."]}}